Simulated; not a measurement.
{"material": "amorphous SiO₂/largely crystalline HfO₂ with an oxide layer of 50% C and 50% Y", "family": "dipole layers between amorphous silica and largely crystalline hafnia", "design": {"dopant": "Y", "codopant": "C", "share": 50}, "added_cations_1e14_per_cm2": {"C": 3.63, "Y": 3.63}, "method": "Learned potentials made this structure. NEP89 quenched the two films, and PET-MAD relaxed them, and then, with every mass set to 25 u, melted the middle of the stack at 5000 K, held it at 3200 K for 4.5 ps, cooled it to 1400 K in 9 ps and then to 100 K, and relaxed it. r²SCAN at 500 eV (PAW, Γ point, dipole correction) then relaxed it for up to 12 steps, towards 0.12 eV/Å. Atoms tagged 0 stayed where the potentials put them, and those tagged 2 moved as one body. The undoped stacks' and crystalline oxides' values were calculated beforehand in the DFT code, with the same PAW files. A threshold shift is the vacuum step of a blank, which is the same stack with a layer of HfO₂, less this stack's. In trials with C alone, no chain of bonds joined the silica to the hafnia in 12 of 16 cells. The shift of such a cell is that of two separate faces with the oxide between them, and not of a bonded gate stack. About half of the carbon was free CO₂.", "check_against_measurements": "This method missed its check: for six elements, differences between mean shifts were 0.32 V off, where 0.25 was allowed and predicting no change gives 0.44. That supports a large change's direction, and not its size. The other quantities are unchecked. No measured shift was compared for C. Measured with Y alone, in other stacks: −0.14 V for 0.1 nm of its oxide, and −0.22 V for 0.7 nm (Zheng et al., IEEE Transactions on Electron Devices, 2022).", "limits": "There is no silicon channel, gate metal or fixed charge, and the layer was put at the interface by hand. The potentials have no explicit long-range electrostatics. PET-MAD's energies favour large dipoles more than r²SCAN's do, so it probably exaggerates differences between layers. The slab's free faces can set its gap. The melt's height is fixed by an assumed volume for each oxide, which the added thickness mostly repeats.", "note": "This is one small glass. Its step scatters from glass to glass by 0.6 to 1.2 V, depending on the layer, so only the mean of many is a prediction. A state's shares are as the DFT code divides it among the atoms, and another division would give other shares.", "zero_of_the_shifts": "The blank only adds HfO₂ to HfO₂, which should shift nothing, yet its vacuum step lies 0.26 ± 0.05 V from that of the stack with no layer, for an unknown cause. So the zero of these shifts is unsure by about that much, and those from the blank were mostly more negative than the measured ones.", "threshold_shift_of_all_cells_V": {"mean": -0.481, "standard_error": 0.088, "cells": 124, "mean_from_the_stack_with_no_layer": -0.215}, "r2SCAN": {"vacuum_step_hafnia_less_silica_eV": -0.054, "slab_gap_eV": 3.756, "highest_filled_state_shares": {"O": 0.96, "Si": 0.0, "Hf": 0.04, "Y": 0.0, "C": 0.0}, "lowest_empty_state_shares": {"O": 0.42, "Si": 0.01, "Hf": 0.55, "Y": 0.02, "C": 0.01}, "threshold_shift_V": -1.47, "largest_force_left_eV_per_angstrom": 0.136, "dopants": {"C": {"effective_coordination_number": 2.63, "oxygen_bond_angstrom": 1.251, "share_of_its_oxygens_on_Si": 0.09, "share_of_its_oxygens_on_Hf": 0.45}, "Y": {"effective_coordination_number": 5.05, "oxygen_bond_angstrom": 2.257, "share_of_its_oxygens_on_Si": 0.52, "share_of_its_oxygens_on_Hf": 0.67}}, "Si_O_Si_bridges": 40, "oxygens_on_one_Si": 16, "O_O_bonds": 0}, "structure_from_the_learned_potentials": {"cell_angstrom": [10.5, 10.5, 30.0], "elements": "O Si Si O O O Si O O O O Si O Si Si O Si Si O O O Si Si O O O O O O O O O Si O O O Si Si O O O Si O O O O Si O Si O Si O O O O Si O O Si Si O O Si Si O O Si O Si O O O Hf O O Hf O O Hf O O O Hf Hf Hf O O Hf O O Hf O O Hf O O O Hf O O O O O O Hf Hf O O O O O O O O O O O Hf Hf O O O O O O Hf Hf O O Hf O O Hf Hf Hf O O O O Hf O Hf Hf Hf Y O O O O O C O O Y Y O O C C O C Y O O O O", "tags": "1101111001111010111110111011011110010100000000110000011001111100100100001221221122211221221112221111111221112112122212211121221222112222211112211111111111111111111111", "positions_angstrom": [[1.28, 2.404, 9.765], [1.654, 8.031, 9.542], [0.545, 3.571, 8.958], [10.358, 2.575, 12.073], [0.078, 4.667, 10.044], [7.702, 2.619, 12.079], [2.998, 10.3, 11.303], [4.433, 6.752, 5.371], [5.133, 9.379, 5.867], [8.396, 9.491, 10.766], [4.853, 5.479, 9.6], [10.05, 6.074, 10.607], [0.22, 1.474, 15.963], [8.955, 9.348, 7.007], [6.47, 4.69, 17.245], [5.259, 4.156, 5.427], [1.331, 5.845, 17.198], [10.09, 6.838, 13.553], [3.614, 9.236, 15.403], [3.694, 0.448, 10.003], [8.861, 7.927, 13.528], [8.358, 6.497, 8.261], [6.878, 9.159, 11.399], [5.811, 1.762, 10.296], [1.971, 0.936, 11.884], [4.256, 7.725, 7.808], [8.678, 6.423, 9.834], [10.338, 6.116, 17.763], [6.817, 6.023, 8.184], [5.904, 9.572, 10.195], [0.88, 7.884, 13.612], [6.666, 7.547, 11.608], [5.245, 0.419, 9.602], [9.848, 2.943, 7.983], [9.446, 10.3, 8.221], [7.355, 5.5, 16.162], [4.066, 5.213, 5.805], [0.771, 1.686, 11.118], [5.896, 3.523, 7.837], [5.955, 1.586, 5.912], [10.474, 4.151, 5.694], [6.244, 3.152, 6.291], [1.408, 8.662, 8.044], [2.59, 8.597, 5.804], [10.284, 9.016, 6.082], [8.441, 7.936, 7.581], [7.214, 2.514, 10.568], [10.407, 0.344, 10.654], [6.064, 0.06, 6.525], [7.864, 3.404, 6.104], [1.165, 8.214, 6.511], [2.559, 4.74, 5.357], [1.379, 4.453, 7.86], [8.25, 1.533, 9.75], [0.331, 7.456, 10.248], [1.242, 4.994, 6.309], [0.971, 6.608, 6.34], [2.579, 6.708, 9.452], [8.997, 2.32, 13.022], [9.053, 0.151, 9.757], [6.632, 9.962, 12.745], [7.102, 4.016, 9.984], [9.262, 3.897, 6.769], [3.867, 6.323, 8.598], [2.162, 9.067, 10.664], [5.434, 0.229, 8.025], [4.122, 8.143, 6.21], [10.038, 5.94, 12.209], [6.134, 4.733, 8.898], [9.126, 5.378, 7.411], [7.634, 10.082, 6.368], [3.843, 5.244, 7.404], [10.144, 10.395, 17.234], [5.582, 7.618, 22.826], [5.581, 10.342, 22.633], [2.208, 5.232, 20.499], [9.082, 7.618, 22.825], [7.334, 5.132, 24.588], [1.67, 8.708, 15.391], [5.563, 0.991, 18.572], [9.084, 10.341, 22.633], [0.331, 2.691, 24.638], [9.082, 3.839, 24.214], [9.966, 7.468, 19.278], [6.886, 7.47, 19.438], [3.831, 5.132, 24.588], [9.08, 2.367, 22.825], [5.139, 9.475, 14.031], [3.831, 7.94, 24.64], [7.332, 2.69, 24.643], [9.207, 10.373, 20.492], [0.38, 0.929, 20.944], [9.018, 0.778, 13.434], [9.083, 9.088, 24.216], [0.333, 7.94, 24.639], [0.333, 10.383, 24.59], [8.257, 7.595, 18.009], [7.276, 1.94, 18.86], [7.06, 6.25, 20.963], [1.404, 4.323, 16.635], [5.716, 0.513, 15.661], [4.006, 4.06, 19.583], [6.782, 3.279, 20.177], [0.331, 5.133, 24.588], [2.083, 3.838, 24.214], [5.103, 0.038, 20.299], [3.926, 6.147, 21.03], [9.988, 8.874, 16.029], [7.332, 10.381, 24.59], [3.909, 1.537, 21.081], [9.121, 1.031, 18.75], [9.084, 5.092, 22.63], [7.312, 0.679, 20.677], [2.083, 10.341, 22.633], [5.583, 5.092, 22.632], [5.583, 2.367, 22.827], [8.51, 8.436, 20.377], [5.583, 3.839, 24.215], [7.332, 6.503, 23.114], [2.65, 1.995, 18.135], [1.561, 3.429, 20.095], [1.892, 6.978, 16.242], [2.083, 2.366, 22.825], [6.826, 9.16, 15.558], [3.832, 2.691, 24.64], [3.832, 1.252, 23.116], [5.615, 4.802, 20.561], [7.333, 7.94, 24.642], [2.081, 5.092, 22.631], [2.082, 9.088, 24.215], [0.554, 6.498, 20.679], [3.281, 10.334, 19.374], [0.331, 6.502, 23.113], [5.583, 9.088, 24.216], [0.331, 1.252, 23.115], [2.082, 7.618, 22.823], [3.832, 10.382, 24.591], [1.596, 9.95, 17.029], [5.493, 8.756, 19.578], [2.172, 1.506, 20.122], [4.5, 2.936, 12.779], [7.331, 1.252, 23.116], [3.832, 6.503, 23.114], [3.21, 3.842, 17.788], [9.422, 4.16, 16.041], [2.385, 5.725, 18.456], [9.018, 3.288, 14.276], [10.487, 9.342, 19.033], [6.247, 5.651, 12.701], [7.726, 0.364, 16.718], [6.799, 10.387, 16.013], [9.88, 6.004, 14.918], [5.577, 7.573, 13.61], [8.283, 7.454, 15.766], [3.657, 0.277, 17.208], [2.663, 4.204, 12.146], [3.877, 9.837, 12.547], [6.162, 6.841, 12.66], [3.591, 3.582, 12.468], [4.987, 4.084, 16.902], [1.279, 1.099, 15.246], [10.038, 9.658, 12.782], [6.195, 5.649, 18.592], [2.407, 1.585, 15.409], [1.085, 0.09, 14.409], [7.566, 3.454, 17.508]]}, "structure_after_r2SCAN": {"cell_angstrom": [10.5, 10.5, 30.0], "elements": "O Si Si O O O Si O O O O Si O Si Si O Si Si O O O Si Si O O O O O O O O O Si O O O Si Si O O O Si O O O O Si O Si O Si O O O O Si O O Si Si O O Si Si O O Si O Si O O O Hf O O Hf O O Hf O O O Hf Hf Hf O O Hf O O Hf O O Hf O O O Hf O O O O O O Hf Hf O O O O O O O O O O O Hf Hf O O O O O O Hf Hf O O Hf O O Hf Hf Hf O O O O Hf O Hf Hf Hf Y O O O O O C O O Y Y O O C C O C Y O O O O", "tags": "1101111001111010111110111011011110010100000000110000011001111100100100001221221122211221221112221111111221112112122212211121221222112222211112211111111111111111111111", "positions_angstrom": [[1.347, 2.435, 9.752], [1.622, 8.014, 9.536], [0.545, 3.571, 8.958], [10.412, 2.584, 12.022], [0.05, 4.648, 10.025], [7.739, 2.576, 12.075], [3.001, 10.224, 11.297], [4.433, 6.752, 5.371], [5.133, 9.379, 5.867], [8.482, 9.465, 10.741], [4.855, 5.484, 9.595], [10.017, 6.043, 10.595], [0.336, 1.223, 15.903], [8.955, 9.348, 7.007], [6.557, 4.434, 17.162], [5.259, 4.156, 5.427], [1.48, 5.587, 17.132], [10.145, 6.741, 13.524], [3.73, 9.038, 15.337], [3.73, 0.312, 9.992], [8.977, 7.889, 13.473], [8.358, 6.497, 8.261], [6.968, 9.15, 11.373], [5.804, 1.721, 10.332], [2.036, 0.928, 11.858], [4.256, 7.725, 7.808], [8.646, 6.399, 9.835], [10.476, 5.839, 17.683], [6.817, 6.023, 8.184], [6.015, 9.536, 10.138], [0.988, 7.702, 13.562], [6.76, 7.548, 11.607], [5.282, 0.368, 9.609], [9.848, 2.943, 7.983], [9.446, 10.3, 8.221], [7.426, 5.291, 16.099], [4.066, 5.213, 5.805], [0.836, 1.685, 11.091], [5.896, 3.523, 7.837], [5.955, 1.586, 5.912], [10.474, 4.151, 5.694], [6.244, 3.152, 6.291], [1.408, 8.662, 8.044], [2.59, 8.597, 5.804], [10.284, 9.016, 6.082], [8.441, 7.936, 7.581], [7.214, 2.486, 10.575], [10.468, 0.373, 10.59], [6.064, 0.06, 6.525], [7.864, 3.404, 6.104], [1.165, 8.214, 6.511], [2.559, 4.74, 5.357], [1.379, 4.453, 7.86], [8.24, 1.512, 9.74], [0.297, 7.417, 10.209], [1.242, 4.994, 6.309], [0.971, 6.608, 6.34], [2.586, 6.719, 9.458], [9.067, 2.241, 12.975], [9.086, 0.156, 9.757], [6.664, 9.989, 12.68], [7.077, 3.99, 9.994], [9.262, 3.897, 6.769], [3.867, 6.323, 8.598], [2.044, 9.062, 10.688], [5.434, 0.229, 8.025], [4.122, 8.143, 6.21], [10.052, 5.856, 12.178], [6.134, 4.733, 8.898], [9.126, 5.378, 7.411], [7.634, 10.082, 6.368], [3.843, 5.244, 7.404], [10.289, 10.156, 17.189], [5.74, 7.274, 22.736], [5.739, 9.998, 22.543], [2.348, 4.936, 20.416], [9.239, 7.274, 22.735], [7.491, 4.788, 24.498], [1.788, 8.481, 15.348], [5.701, 0.703, 18.522], [9.242, 9.997, 22.544], [0.489, 2.347, 24.548], [9.24, 3.495, 24.125], [10.1, 7.182, 19.206], [7.021, 7.169, 19.362], [3.989, 4.788, 24.498], [9.238, 2.023, 22.735], [5.202, 9.503, 13.988], [3.989, 7.596, 24.55], [7.489, 2.346, 24.553], [9.351, 10.073, 20.421], [0.53, 0.618, 20.86], [9.15, 0.673, 13.256], [9.241, 8.744, 24.126], [0.49, 7.596, 24.549], [0.49, 10.039, 24.5], [8.374, 7.319, 17.919], [7.418, 1.651, 18.756], [7.208, 5.936, 20.871], [1.528, 4.078, 16.546], [5.79, 0.408, 15.681], [4.143, 3.757, 19.487], [6.917, 2.977, 20.075], [0.488, 4.789, 24.498], [2.24, 3.494, 24.124], [5.282, -0.265, 20.26], [4.075, 5.835, 20.937], [10.087, 8.647, 15.989], [7.489, 10.037, 24.5], [4.078, 1.235, 20.994], [9.273, 0.754, 18.697], [9.241, 4.748, 22.54], [7.452, 0.375, 20.595], [2.24, 9.997, 22.543], [5.74, 4.748, 22.542], [5.74, 2.023, 22.737], [8.646, 8.134, 20.295], [5.74, 3.495, 24.125], [7.489, 6.159, 23.024], [2.801, 1.677, 18.063], [1.723, 3.128, 19.965], [2.01, 6.745, 16.18], [2.24, 2.022, 22.735], [6.937, 9.089, 15.478], [3.99, 2.347, 24.551], [3.989, 0.908, 23.026], [5.752, 4.495, 20.475], [7.49, 7.596, 24.552], [2.239, 4.748, 22.542], [2.24, 8.744, 24.126], [0.693, 6.194, 20.59], [3.426, 10.008, 19.348], [0.489, 6.158, 23.024], [5.74, 8.744, 24.126], [0.488, 0.908, 23.025], [2.239, 7.274, 22.733], [3.99, 10.038, 24.501], [1.73, 9.718, 16.967], [5.656, 8.489, 19.444], [2.331, 1.198, 20.061], [4.817, 1.806, 13.433], [7.489, 0.908, 23.026], [3.989, 6.159, 23.024], [3.32, 3.539, 17.715], [9.495, 4.027, 16.038], [2.535, 5.453, 18.376], [9.096, 3.124, 14.281], [10.632, 9.046, 18.961], [6.677, 5.717, 12.87], [7.825, 0.26, 16.68], [6.892, 10.287, 15.982], [9.894, 5.887, 14.861], [5.721, 7.584, 13.626], [8.294, 7.291, 15.692], [3.825, -0.054, 17.241], [3.276, 3.508, 13.099], [3.879, 9.672, 12.493], [6.398, 6.878, 12.734], [4.035, 2.656, 13.282], [5.086, 3.816, 16.797], [1.385, 0.9, 15.166], [10.235, 9.549, 12.706], [6.292, 5.37, 18.518], [2.493, 1.424, 15.281], [1.202, -0.137, 14.339], [7.671, 3.217, 17.428]]}, "run_times": ["melt and quench of 2 cells with the learned potential PET-MAD, 64 runs (166 atoms): 2,106 to 6,745 s each on 4 vCPUs (AMD EPYC, Intel Xeon).", "r²SCAN relaxation, 125 runs (166 atoms): 161 to 999 s each on 16 vCPUs (AMD EPYC, Intel Xeon).", "HSE06 single point, 4 runs (166 atoms): 435 to 1,223 s each on 16 vCPUs (AMD EPYC, Intel Xeon)."]}